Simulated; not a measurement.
{"material": "amorphous Si₀.₉Ba₀.₁O₁.₉ on InAlAs₂", "family": "amorphous insulators on silicon, germanium and other cubic channels", "design": {"channel": "InAlAs2", "host": "Si", "guest": "Ba", "share": 0.1, "nitrogen": 0}, "what": "one cell of amorphous Si₀.₉Ba₀.₁O₁.₉", "formula": "Ba4O74Si35", "method": "Quenched from the melt with the learned potential PET-MAD, which also gave the vibrations, and relaxed with its cell in r²SCAN (our DFT code). The gap with vibrations is from one snapshot, so its difference from the gap at rest is noisy. A gap is at Γ. It passes over one filled level for every 20 anions, and up to as many empty ones that are spread over fewer than ten atoms. The optical permittivity is from r²SCAN in VASP.", "check_against_measurements": {"summary": "This method failed its check, against internal photoemission from one group on 12 channels and photoemission from seven groups on silicon. Between channels, a change in the insulator's conduction edge over the channel's valence edge was 0.68 eV off (root mean square), where 0.5 was allowed and predicting no change gives 0.70. A change of insulator was 0.69 eV off for electrons, against 0.64, and 0.87 for holes, against 0.92. Without silica, both were about twice as far off as predicting no change. Against internal photoemission, the conduction edges of insulators other than silica lay 0.5 eV too low on silicon, on average, and 0.5 eV too high on germanium. Barriers for holes were 0.7 eV too high on average, and Al₂O₃'s and HfO₂'s on silicon 0.9 to 2.3 eV too high. Nine of the alloy channels weren't compared, SiGe among them. The channel's gap, which the barrier for electrons subtracts, is unchecked, as are the density, the permittivity and the bonds.", "properties": {}}, "caveats": ["By our own rule, a cell is partly crystallised if its cations' strongest Bragg peak is over half a perfect crystal's. Glassy ones have 0.15 to 0.4 of it, and some lie between.", "The hybrid's gaps of these glasses can miss those of real films by about 2 eV either way. Silica's is 9.9 eV against a measured 8.9 (Afanas'ev and Stesmans, 2000)."], "quench_ps": 13.8, "partly_crystallised": false, "density_g_cm3": 2.663, "optical_permittivity_zz": 2.274, "gap_ev": {"r2scan": 5.237, "hse06": 6.311, "dielectric_dependent_pbe0": 8.939, "dielectric_dependent_pbe0_with_vibrations": 8.646}, "cations": {"Ba": {"anions_around": 5.75, "median_bond_angstrom": 2.788}, "Si": {"anions_around": 4.057, "median_bond_angstrom": 1.623}}, "largest_force_left_ev_angstrom": 0.044, "structure_from_learned_potential": {"lattice_angstrom": [[11.953, 0.0, 0.0], [0.0, 11.953, 0.0], [0.0, 0.0, 11.953]], "sites_fractional": [["O", 0.8821, 0.6132, 0.6438], ["Ba", 0.1947, 0.6469, 0.5121], ["Si", 0.8132, 0.9929, 0.0636], ["O", 0.7313, 0.5821, 0.4949], ["O", 0.6449, 0.2926, 0.0325], ["O", 0.118, 0.7659, 0.6775], ["Si", 0.9591, 0.9371, 0.2449], ["Si", 0.6291, 0.1564, 0.0034], ["O", 0.2495, 0.9901, 0.3118], ["Si", 0.4388, 0.8437, 0.9299], ["O", 0.7227, 0.9527, 0.4781], ["O", 0.3087, 0.8328, 0.8939], ["Si", 0.2525, 0.1995, 0.5711], ["Si", 0.1206, 0.5061, 0.1305], ["Si", 0.7764, 0.8439, 0.4166], ["O", 0.1375, 0.4478, 0.0078], ["O", 0.0016, 0.8282, 0.1775], ["O", 0.6274, 0.5547, 0.3119], ["O", 0.5155, 0.0904, 0.7019], ["O", 0.4428, 0.4739, 0.6307], ["O", 0.2441, 0.5104, 0.1851], ["O", 0.3661, 0.3238, 0.7745], ["Si", 0.1139, 0.7553, 0.1754], ["O", 0.4901, 0.9563, 0.8751], ["O", 0.5777, 0.6561, 0.6923], ["O", 0.6673, 0.0769, 0.2998], ["O", 0.3686, 0.7934, 0.266], ["O", 0.9442, 0.5615, 0.4389], ["Si", 0.344, 0.418, 0.2007], ["Si", 0.2696, 0.8556, 0.3391], ["O", 0.9573, 0.2334, 0.2786], ["O", 0.6029, 0.1393, 0.4973], ["O", 0.3465, 0.1044, 0.8255], ["Si", 0.7657, 0.1069, 0.7876], ["Si", 0.8184, 0.8598, 0.8389], ["O", 0.7099, 0.7776, 0.8298], ["O", 0.2066, 0.8003, 0.0888], ["Si", 0.4735, 0.6123, 0.617], ["Si", 0.6223, 0.002, 0.1977], ["O", 0.3828, 0.245, 0.5764], ["Ba", 0.2975, 0.8904, 0.6685], ["Si", 0.4866, 0.0868, 0.8377], ["O", 0.1651, 0.7689, 0.3017], ["O", 0.1881, 0.2044, 0.3158], ["O", 0.101, 0.7815, 0.9011], ["O", 0.8435, 0.9062, 0.9648], ["O", 0.9272, 0.3349, 0.4697], ["Si", 0.0054, 0.4437, 0.4738], ["O", 0.6528, 0.1038, 0.8678], ["O", 0.0502, 0.0018, 0.3188], ["Si", 0.1016, 0.3232, 0.968], ["Si", 0.5992, 0.1694, 0.6289], ["O", 0.5433, 0.6888, 0.1629], ["O", 0.6669, 0.494, 0.1055], ["O", 0.0159, 0.3329, 0.8667], ["Si", 0.8825, 0.3376, 0.8466], ["Si", 0.9366, 0.2109, 0.4114], ["O", 0.0449, 0.4716, 0.6034], ["Si", 0.6326, 0.6348, 0.4204], ["Si", 0.5771, 0.5585, 0.1886], ["O", 0.0434, 0.1448, 0.4586], ["Si", 0.8538, 0.6324, 0.5154], ["O", 0.7623, 0.1152, 0.0336], ["O", 0.9217, 0.7934, 0.7868], ["O", 0.3201, 0.3784, 0.331], ["O", 0.6255, 0.5606, 0.8834], ["O", 0.5642, 0.0865, 0.1073], ["O", 0.831, 0.3451, 0.1502], ["O", 0.0369, 0.2575, 0.0699], ["O", 0.3612, 0.678, 0.6384], ["O", 0.5665, 0.2982, 0.663], ["Si", 0.6127, 0.6777, 0.8245], ["Si", 0.705, 0.079, 0.4291], ["O", 0.5383, 0.9095, 0.2468], ["O", 0.2825, 0.8355, 0.469], ["O", 0.1999, 0.3069, 0.5114], ["O", 0.8784, 0.4214, 0.7408], ["O", 0.4619, 0.4866, 0.1823], ["Si", 0.475, 0.8059, 0.1859], ["O", 0.8462, 0.2078, 0.8299], ["Si", 0.1497, 0.0808, 0.3813], ["Ba", 0.302, 0.1052, 0.1038], ["O", 0.7157, 0.9292, 0.1336], ["Si", 0.9612, 0.3134, 0.1717], ["O", 0.6724, 0.7607, 0.3831], ["Si", 0.7407, 0.3862, 0.0597], ["O", 0.178, 0.9894, 0.9793], ["O", 0.1111, 0.4312, 0.3868], ["O", 0.7267, 0.1499, 0.6665], ["O", 0.8128, 0.3994, 0.9455], ["Si", 0.0453, 0.7364, 0.7856], ["O", 0.0751, 0.6314, 0.1375], ["O", 0.8532, 0.895, 0.3189], ["Si", 0.1916, 0.8596, 0.9654], ["O", 0.8593, 0.7651, 0.4904], ["O", 0.0265, 0.4303, 0.1922], ["O", 0.2021, 0.1938, 0.6973], ["O", 0.5153, 0.6271, 0.486], ["Si", 0.2037, 0.3272, 0.3785], ["O", 0.2348, 0.085, 0.5013], ["O", 0.5023, 0.7376, 0.8823], ["Ba", 0.4796, 0.4239, 0.9458], ["O", 0.4974, 0.1803, 0.9399], ["O", 0.2097, 0.255, 0.9179], ["Si", 0.2785, 0.2188, 0.8065], ["O", 0.9161, 0.0196, 0.1467], ["O", 0.0296, 0.5961, 0.7936], ["O", 0.3425, 0.3207, 0.1119], ["Si", 0.4383, 0.3421, 0.6554], ["O", 0.8087, 0.9806, 0.772], ["O", 0.8198, 0.1492, 0.4345], ["Si", 0.9614, 0.5221, 0.7031], ["O", 0.4429, 0.8563, 0.0642]]}, "structure_after_r2scan": {"lattice_angstrom": [[12.299, -0.307, 0.631], [-0.307, 11.306, -0.289], [0.631, -0.289, 12.228]], "sites_fractional": [["O", 0.8601, 0.609, 0.6285], ["Ba", 0.2372, 0.6185, 0.5457], ["Si", 0.8116, 0.996, 0.0671], ["O", 0.7371, 0.5741, 0.4648], ["O", 0.6536, 0.2955, 0.0304], ["O", 0.1427, 0.7515, 0.698], ["Si", 0.9616, 0.9497, 0.2313], ["Si", 0.639, 0.1487, 0.0103], ["O", 0.2417, 0.9874, 0.3248], ["Si", 0.4361, 0.8169, 0.9414], ["O", 0.705, 0.9523, 0.4768], ["O", 0.316, 0.7586, 0.9227], ["Si", 0.2518, 0.2116, 0.568], ["Si", 0.1273, 0.4958, 0.1362], ["Si", 0.7813, 0.8547, 0.4105], ["O", 0.1352, 0.4458, 0.0094], ["O", 0.9865, 0.8145, 0.1935], ["O", 0.6041, 0.5473, 0.3083], ["O", 0.5235, 0.0774, 0.7243], ["O", 0.4484, 0.4849, 0.6223], ["O", 0.2483, 0.5007, 0.1762], ["O", 0.3517, 0.3443, 0.7739], ["Si", 0.1045, 0.7597, 0.1875], ["O", 0.4519, 0.9415, 0.8794], ["O", 0.5946, 0.6562, 0.694], ["O", 0.6536, 0.0898, 0.3155], ["O", 0.3531, 0.7838, 0.2677], ["O", 0.9509, 0.5762, 0.4264], ["Si", 0.3454, 0.4102, 0.19], ["Si", 0.2559, 0.8474, 0.35], ["O", 0.9314, 0.2177, 0.266], ["O", 0.6007, 0.1449, 0.524], ["O", 0.3475, 0.1239, 0.8336], ["Si", 0.7705, 0.1039, 0.7908], ["Si", 0.8319, 0.8633, 0.8317], ["O", 0.7356, 0.7636, 0.8168], ["O", 0.187, 0.8279, 0.096], ["Si", 0.4931, 0.6303, 0.6227], ["Si", 0.6182, 0.01, 0.2102], ["O", 0.383, 0.2488, 0.5755], ["Ba", 0.2942, 0.9088, 0.6806], ["Si", 0.4693, 0.0788, 0.852], ["O", 0.1482, 0.7724, 0.3075], ["O", 0.1859, 0.2168, 0.3196], ["O", 0.1005, 0.738, 0.9157], ["O", 0.8282, 0.9114, 0.9584], ["O", 0.9382, 0.341, 0.4506], ["Si", 0.0106, 0.4609, 0.459], ["O", 0.6725, 0.0806, 0.8869], ["O", 0.0699, 0.0237, 0.265], ["Si", 0.0842, 0.3243, 0.958], ["Si", 0.6015, 0.1722, 0.6537], ["O", 0.5421, 0.694, 0.1682], ["O", 0.6759, 0.5093, 0.1028], ["O", 0.0199, 0.3496, 0.8554], ["Si", 0.8898, 0.3439, 0.8428], ["Si", 0.9269, 0.2063, 0.3992], ["O", 0.034, 0.4883, 0.5878], ["Si", 0.6427, 0.6341, 0.4067], ["Si", 0.5743, 0.5599, 0.1852], ["O", 0.0209, 0.1283, 0.4392], ["Si", 0.8492, 0.6367, 0.5022], ["O", 0.7676, 0.1244, 0.0489], ["O", 0.9511, 0.8159, 0.7958], ["O", 0.33, 0.392, 0.324], ["O", 0.642, 0.5418, 0.8642], ["O", 0.5708, 0.087, 0.1186], ["O", 0.8275, 0.362, 0.1521], ["O", 0.0065, 0.2546, 0.0527], ["O", 0.3897, 0.706, 0.6555], ["O", 0.5522, 0.3031, 0.6855], ["Si", 0.6311, 0.6679, 0.8198], ["Si", 0.6928, 0.0857, 0.437], ["O", 0.5244, 0.9155, 0.255], ["O", 0.2671, 0.8251, 0.4748], ["O", 0.2153, 0.3306, 0.5149], ["O", 0.8731, 0.409, 0.732], ["O", 0.4653, 0.4787, 0.1615], ["Si", 0.4647, 0.8069, 0.1906], ["O", 0.8561, 0.2048, 0.8326], ["Si", 0.1425, 0.0853, 0.373], ["Ba", 0.2516, 0.0866, 0.0952], ["O", 0.718, 0.9335, 0.1526], ["Si", 0.9451, 0.3097, 0.1689], ["O", 0.6975, 0.7571, 0.3566], ["Si", 0.7484, 0.3951, 0.0606], ["O", 0.207, 0.9537, 0.9204], ["O", 0.1292, 0.4503, 0.3881], ["O", 0.7226, 0.1631, 0.6886], ["O", 0.8278, 0.4124, 0.9485], ["Si", 0.051, 0.7288, 0.7969], ["O", 0.0845, 0.6255, 0.1454], ["O", 0.8633, 0.9349, 0.3296], ["Si", 0.1988, 0.8226, 0.9597], ["O", 0.8505, 0.7784, 0.4865], ["O", 0.0331, 0.4138, 0.2038], ["O", 0.2085, 0.1892, 0.6968], ["O", 0.5374, 0.6512, 0.494], ["Si", 0.2142, 0.3426, 0.3827], ["O", 0.209, 0.101, 0.4962], ["O", 0.529, 0.7301, 0.8962], ["Ba", 0.496, 0.4065, 0.9399], ["O", 0.509, 0.1671, 0.9491], ["O", 0.1869, 0.2448, 0.9124], ["Si", 0.2715, 0.2261, 0.8049], ["O", 0.9232, 0.0106, 0.1261], ["O", 0.9961, 0.5939, 0.7846], ["O", 0.3379, 0.2989, 0.1086], ["Si", 0.4359, 0.35, 0.6575], ["O", 0.8211, 0.9776, 0.7567], ["O", 0.8064, 0.1603, 0.4441], ["Si", 0.9388, 0.5264, 0.6866], ["O", 0.4398, 0.8504, 0.0717]]}, "run_times": ["r²SCAN and HSE06 on the channel's crystal in our DFT code (8 atoms): 322 s on 16 vCPUs (Intel Xeon).", "melt, quench and vibrations of the glass with PET-MAD, 6 runs (113 atoms): 2,093 to 2,197 s each on 4 vCPUs (AMD EPYC).", "r²SCAN relaxation of the glass in our DFT code, 6 runs (113 atoms): 228 to 357 s each on 16 vCPUs (AMD EPYC, Intel Xeon).", "levels of the glass in our DFT code, once with HSE06 and twice with dielectric-dependent PBE0, 6 runs (113 atoms): 229 to 503 s each on 16 vCPUs (AMD EPYC, Intel Xeon).", "melt and quench of the insulator on the channel with PET-MAD, 10 runs (254 atoms): 744 to 1,403 s each on 16 vCPUs (AMD EPYC, Intel Xeon).", "r²SCAN relaxation of the stack in our DFT code, 10 runs (254 atoms): 277 to 635 s each on 16 vCPUs (AMD EPYC, Intel Xeon)."]}